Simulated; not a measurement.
{"formula": "Rb4Pa3NpO12", "space_group": "Im-3m", "property": "refractive index and optical absorption", "method": {"name": "r²SCAN by independent particles, moved to HSE06's gap, without excitons, local fields, phonons or spin–orbit coupling", "program": "dft", "known_error": "We have no test on magnets, and in our tests on 54 other crystals with direct gaps over 1.2 eV, it missed the refractive index measured below the gap by 3% on average."}, "notes": ["Spin–orbit coupling, which is left out, splits a partly filled f shell, and may change the gap and this spectrum markedly.", "The onsets share the error of HSE06's gap. We have no test on such magnets, and in our tests on four magnetic dioxides of actinides HSE06 missed the measured gap by 0.3 eV on average.", "The remaining notes are on the crystal's structure and ground state.", "Few compounds of Pa have been made, so a missing competing phase is likelier than usual.", "A partly filled 5f shell has several states in r²SCAN, and a calculation can end in one that is up to 0.1 eV per atom above the lowest, with another gap and another ranking of the magnetic orders.", "The ground state's moments on neptunium are the spins alone, without the orbital moments that spin–orbit coupling brings. The real moments on neptunium, and their order, may be quite different, or they may vanish.", "r²SCAN puts the filled 5f levels of neptunium too high and the empty ones too low, so the real gap may be much wider than r²SCAN's, as it was by 1.5 to 2 eV in our tests of three dioxides.", "With spin–orbit coupling a gap in r²SCAN is usually too narrow, so it needn't be nearer the real one than the gap without.", "r²SCAN can choose the wrong magnetic order, or give one to a crystal that really has none."], "caution": "Some of these results are doubtful; see the notes after them.", "structure": {"cell": {"a": 8.735}, "sites": [["Rb", "8c", 0.25, 0.25, 0.25], ["Pa", "6b", 0, 0.5, 0.5], ["Np", "2a", 0, 0, 0], ["O", "12d", 0.25, 0, 0.5], ["O", "12e", 0.2481, 0, 0]], "relaxed_in": "r²SCAN", "starting_structure": "a calculated one from the Alexandria database"}, "values": {"refractive_index_at_long_wavelengths": 1.95, "electronic_permittivity": 3.8, "refractive_index_at_589_nm": 1.99, "abbe_number": 36, "onset_of_direct_absorption_at_1_per_μm_eV": 4.47, "onset_above_band_gap_eV": 1.15, "onset_of_direct_absorption_at_10_per_μm_eV": 5.28, "direct_absorption_at_589_nm_per_μm": 0, "efficiency_of_an_ideal_solar_cell_0.5_μm_thick_by_direct_absorption_percent": 0.0}, "ground_state": {"method": "r²SCAN", "program": "dft", "energy_above_hull_meV_per_atom": 13, "magnetic_order": "antiferromagnetic"}, "notes_on_the_results": {"notes": ["Every transition is moved up by 2.10 eV, which makes the least direct gap 3.31 eV, as in HSE06. That is also its band gap. The calculated cell, of 40 atoms, is nearly 8 copies of a smaller one, whose bands it folds together, so the least direct gap here may be an indirect gap of that smaller cell.", "The transition across r²SCAN's least direct gap is forbidden or nearly so: its Kane energy 2|p|²/m is under 0.01 eV. No transition at that point up to 3.0 eV higher has a mean Kane energy of 1 eV.", "Direct absorption that is under 1 per μm, but can still matter in a thick piece, begins at the least direct gap of 3.31 eV.", "Some polarisation reaches 1 per μm at 4.43 eV, and at 4.54 eV all of them do, a spread of 0.11 eV.", "Up to 10 eV, the mean ε₂, smoothed by 0.1 eV, has peaks of 3.4 at 6.9 eV, 6.6 at 8.2 eV and 3.7 at 9.8 eV.", "The shift exceeds the gap that it corrects, so the strength of the absorption near the edge is uncertain. Where that absorption is strong, the index is uncertain too, even at long wavelengths. In a magnet one shift for all transitions is crude, and those within an ion's own shell, which colour many such crystals, are missing. Its magnetic order, with its orbitals, has less symmetry than the given structure, and so adds to any difference between polarisations. Domains, or warmth, would average that part out. With Pa and Np, spin–orbit coupling could lower the edge by anything from almost nothing to about 1.2 eV, and no value from this spectrum is corrected for that. If p, d or f levels of Pa and Np form a band edge, spin–orbit coupling mixes them, which can brighten a weak or forbidden transition, though not one that parity forbids, and can shrink the spread between polarisations. r²SCAN misplaces the f levels of Pa and Np, so the transitions from or to them are unreliable.", "The order of its spins splits polarisations that the given structure makes alike, so the spread of the onsets is unsure, and the birefringence may owe something to that order.", "The remaining notes are on the crystal's structure and ground state.", "In its magnetic order, a distortion strains the crystal by up to 0.2% and shifts atoms by up to 0.08 Å, which is averaged out in the structure that is given.", "The ground state's band edges weren't searched for again with spin–orbit coupling, so its gap with that may be too wide."]}, "run_times": {"this_property": ["HSE06 single point with band energies, 2 runs (40 atoms, 16 k-points, bands at 4 k-points, spin-polarised): 19 to 29 min each on 32 vCPUs (Intel Xeon).", "PBEsol+U single point, 2 runs (40 atoms, 4 k-points, spin-polarised): 57 to 79 s each on 4 vCPUs (Intel Xeon).", "PBEsol+U search for the lowest filling of the orbitals (40 atoms, 4 k-points, spin-polarised, light settings): 12 min on 4 vCPUs (Intel Xeon).", "HSE06 single point with band energies, with its SCF unconverged (40 atoms, 16 k-points, bands at 4 k-points, spin-polarised): 3.4 min on 32 vCPUs (AMD EPYC).", "r²SCAN single point with independent-particle optics, 2 runs (40 atoms, 75 k-points, spin-polarised): 3.0 min (1 k-point for the optics, 149 empty bands) and 50 min (231 empty bands, k·p interpolation between the k-points) on 16 vCPUs (Intel Xeon).", "Together these used 42 vCPU-hours."]}}